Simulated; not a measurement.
{"formula": "Cu2HfTeSe2", "space_group": "C2/m", "property": "elastic stiffness", "method": {"name": "r²SCAN, from the stresses under strains of about 1% with the atoms relaxed, at 0 K", "program": "dft", "known_error": "In our tests of r²SCAN on semiconductors and insulators without moments, the bulk modulus was typically 6% from the measured one (167 crystals), and the shear modulus 4%, mostly too high (57). The strained cells have tetrahedra with Blöchl's correction."}, "notes": ["The constants are the independent ones, in Voigt's notation, with x along a and y in the plane of a and b.", "The first three moduli are a polycrystal's, as Hill's means of Reuss's and Voigt's bounds, and they give the sound speeds and the Debye temperature. The hydrostatic bulk modulus is a single crystal's, in the limit of zero pressure. The minimum conductivity is Cahill's estimate of what vibrations alone would carry in the same solid fully disordered, at high temperature, and isn't the crystal's.", "An elastically stable crystal can still have unstable vibrations.", "The values leave out spin–orbit coupling.", "The remaining notes are on the crystal's structure and ground state.", "r²SCAN puts Cu's and Ag's filled d levels too high, so such a compound's gap is typically 0.6 to 1.1 eV too narrow, and can close."], "structure": {"cell": {"a": 19.771, "b": 3.958, "c": 7.204, "beta": 100.06}, "sites": [["Cu", "4i", 0.0467, 0, 0.1555], ["Cu", "4i", 0.2882, 0, 0.5765], ["Hf", "4i", 0.3593, 0, 0.9551], ["Te", "4i", 0.2505, 0, 0.2166], ["Se", "4i", 0.0793, 0, 0.8407], ["Se", "4i", 0.4135, 0, 0.6605]], "relaxed_in": "r²SCAN", "starting_structure": "a calculated one from the Open Quantum Materials Database"}, "values": {"bulk_modulus_GPa": 44.1, "shear_modulus_GPa": 23.0, "young_modulus_GPa": 58.8, "poisson_ratio": 0.28, "elastically_stable": true, "elastic_constants_GPa": {"C11": 93.5, "C12": 30.4, "C13": 25.7, "C22": 106, "C23": 29.2, "C33": 60.4, "C44": 19.5, "C55": 20.4, "C66": 22.4, "C15": 15.7, "C25": 6.2, "C35": 7.4, "C46": 0.7}, "density_g_per_cm3": 7.07, "hydrostatic_bulk_modulus_GPa": 40.4, "bulk_modulus_bounds_GPa": [40.4, 47.8], "shear_modulus_bounds_GPa": [21.9, 24.1], "universal_anisotropy_index": 0.69, "bulk_over_shear_modulus": 1.92, "young_moduli_along_x_y_z_GPa": [71.6, 88.0, 48.4], "linear_compressibilities_along_x_y_z_per_TPa": [7.8, 4.44, 12.6], "longitudinal_sound_speed_km_per_s": 3.25, "transverse_sound_speed_km_per_s": 1.8, "mean_sound_speed_km_per_s": 2.01, "debye_temperature_K": 210, "minimum_lattice_thermal_conductivity_W_per_m_K": 0.47}, "ground_state": {"method": "r²SCAN", "program": "dft", "energy_above_hull_meV_per_atom": 49, "magnetic_order": "none"}, "run_times": {"this_property": ["r²SCAN relaxation in a fixed cell for the elastic constants, 9 runs (12 atoms, 1,568 k-points): from 51 s to 3.1 min (both of those: 6 steps) on 16 vCPUs, summing to 14 min.", "r²SCAN single point for the elastic constants (12 atoms, 1,568 k-points): 48 s on 16 vCPUs (AMD EPYC).", "Together these used 4.0 vCPU-hours."]}}